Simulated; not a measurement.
{"formula": "MgNi12Ga3", "space_group": "P4/mmm", "property": "Bader charges", "method": {"name": "r²SCAN, with Bader's analysis of the density", "program": "our DFT code", "known_error": "In our tests on over 100 crystals, our DFT code's and VASP's mean charges of an element differed by 0.01 e in the median, and by about 0.3 e at most, in perchlorates, where our DFT code's match a calculation with all the electrons."}, "notes": ["Sites are numbered by element in the order of the structure's list, and are given only where an element's atoms differ by 0.05 e or more.", "A Bader charge is not an oxidation state: in a salt it's usually smaller, and in an alloy it also counts how the atoms share the space.", "Our own script averages the atoms' charges, and gives any maximum of the density on a bond between two like atoms of a non-metal or metalloid to those atoms.", "Electrons between the atoms, as in an electride, count as an atom's unless the density has a maximum there.", "The remaining notes are on the crystal's structure and ground state.", "r²SCAN can give a metal moments that are too large, or that the real one lacks, and can choose the wrong order."], "values": {"mean_charges_e": {"Mg": 1.59, "Ni": -0.25, "Ga": 0.46}, "charges_of_unlike_sites_e": {"Ni1": -0.55, "Ni2": -0.15, "Ni3": -0.15, "Ni4": -0.34, "Ni5": -0.16}, "mean_basin_volumes_Å3": {"Mg": 4.7, "Ni": 11.9, "Ga": 10.9}}, "structure": {"cell": {"a": 3.558, "c": 14.199}, "sites": [["Mg", "1a", 0, 0, 0], ["Ni", "1c", 0.5, 0.5, 0], ["Ni", "1d", 0.5, 0.5, 0.5], ["Ni", "2h", 0.5, 0.5, 0.2529], ["Ni", "4i", 0, 0.5, 0.1301], ["Ni", "4i", 0, 0.5, 0.376], ["Ga", "1b", 0, 0, 0.5], ["Ga", "2g", 0, 0, 0.2523]], "relaxed_in": "r²SCAN", "starting_structure": "a calculated one, made by putting other elements into a structure from the Materials Project or the Crystallography Open Database and relaxing it with the learned potential PET-OMat"}, "ground_state": {"method": "r²SCAN", "program": "our DFT code", "energy_above_hull_meV_per_atom": 23, "magnetic_order": "ferromagnetic"}, "run_times": {"this_property": ["Our DFT code, r²SCAN single point with Bader charges (16 atoms, 1,176 k-points, spin-polarised): 64 s on 16 vCPUs (AMD EPYC)."]}}